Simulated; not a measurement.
{"formula": "Ba6PS2I3", "space_group": "C2/m", "property": "electric field gradients and quadrupole couplings", "method": {"name": "r²SCAN+rVV10", "program": "dft", "known_error": "In our tests on 74 crystals, 83 quadrupole couplings of various elements lay typically 10% from the measured ones, and within 25% four times in five, though small ones can be far off."}, "notes": ["The gradients are for atoms at rest. Vzz is the tensor's principal value of largest size. A coupling is the size of eQVzz/h, for the isotope's tabulated quadrupole moment Q (Stone, IAEA, INDC(NDS)-0833, 2021). A site's number counts its element's sites in the structure's order.", "Spin–orbit coupling is left out, which can move the gradients at and beside I. In our tests it moved some heavy elements' by next to nothing, and Bi's in Bi₂Se₃ by over half."], "caution": "Some of these results are doubtful; see the notes after them.", "structure": {"cell": {"a": 8.013, "b": 13.884, "c": 8.516, "beta": 108.2}, "sites": [["Ba", "4i", 0.2628, 0, 0.7928], ["Ba", "8j", 0.2351, 0.1658, 0.2072], ["P", "2a", 0, 0, 0], ["S", "4g", 0, 0.3331, 0], ["I", "2d", 0, 0.5, 0.5], ["I", "4h", 0, 0.1667, 0.5]], "relaxed_in": "r²SCAN+rVV10", "starting_structure": "a calculated one from the Alexandria database"}, "values": {"sites": {"Ba1": {"Vzz_1e21_V_per_m2": -3.54, "asymmetry": 0.14, "isotope": "137Ba", "quadrupole_coupling_size_MHz": 20.2, "highest_NQR_line_MHz": 10.1}, "Ba2": {"Vzz_1e21_V_per_m2": -3.32, "asymmetry": 0.17, "isotope": "137Ba", "quadrupole_coupling_size_MHz": 19.0, "highest_NQR_line_MHz": 9.53}, "P": {"Vzz_1e21_V_per_m2": 0.89, "asymmetry": 0.04}, "S": {"Vzz_1e21_V_per_m2": 0.69, "asymmetry": 0.07, "isotope": "33S", "quadrupole_coupling_size_MHz": 1.16, "highest_NQR_line_MHz": 0.581}, "I1": {"Vzz_1e21_V_per_m2": 2.68, "asymmetry": 0.56, "Vzz_axis": "at 53° to its shortest bond (to Ba)", "isotope": "127I", "quadrupole_coupling_size_MHz": 44.6, "highest_NQR_line_MHz": 12.7}, "I2": {"Vzz_1e21_V_per_m2": 2.62, "asymmetry": 0.23, "Vzz_axis": "at 45° to its shortest bond (to Ba)", "isotope": "127I", "quadrupole_coupling_size_MHz": 43.6, "highest_NQR_line_MHz": 12.9}}}, "ground_state": {"method": "r²SCAN+rVV10", "program": "dft", "energy_above_hull_meV_per_atom": 0, "magnetic_order": "none"}, "notes_on_the_results": {"notes": ["By Löwdin's projections, I1's p orbital along the axis of Vzz holds 1.73 electrons, and the two across it 1.77 each on average; I2's p orbital along the axis of Vzz holds 1.73 electrons, and the two across it 1.77 each on average. These counts move charge from anions to cations, so they compare only between sites with like neighbours, and to about 0.03 electron. In our tests an imbalance of under 0.2 electron followed the gradient poorly.", "At Ba1, Ba2, P and S, a coarser mesh of k-points may change the gradient by up to a quarter, or by 0.04 × 10²¹ V/m² where it is small."]}, "run_times": {"this_property": ["r²SCAN+rVV10 single point with electric field gradients, 2 runs (12 atoms): 36 s (200 k-points) and 60 s (448 k-points) on 16 vCPUs (Intel Xeon).", "r²SCAN+rVV10 single point (12 atoms, 200 k-points): 42 s on 16 vCPUs (Intel Xeon).", "Together these used 37 vCPU-minutes."]}}